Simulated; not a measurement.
{"formula": "Y3ScAs4", "space_group": "Cmmm", "property": "relaxed structure and formation energy", "method": {"name": "r²SCAN", "program": "dft", "known_error": "On compounds other than oxides and halides in our tests, it missed measured formation enthalpies by 0.06 eV per atom and volumes by 1.6% on average. Its competing phases and elements may have used any of our builds. Put on one zero, their energies agreed within 0.13 meV per atom in nine of ten, but about one magnetic run in fifty ended in another state."}, "notes": ["A learned potential took the relaxation's first steps, and DFT finished it. No distortion of lower symmetry was looked for, except any that an order of spins or orbitals brings, so the crystal may be unstable against one.", "The hull is built from a list of measured and predicted phases of these elements, in the same method. Most of those were relaxed by a learned potential and then loosely by DFT, which in a few left the potential's cell as it was.", "In our tests the cohesive energies of 22 transition metals missed by 0.4 eV per atom on average, and a compound carries its elements' errors in proportion.", "The states at the Fermi level are averaged over about 0.1 eV.", "A label such as Y1 counts that element's sites, in the structure's order.", "Our list of phases has no other structure of this formula, so none was compared."], "structure": {"cell": {"a": 8.118, "b": 11.484, "c": 4.063}, "sites": [["Y", "2a", 0, 0, 0], ["Y", "4f", 0.25, 0.25, 0.5], ["Sc", "2b", 0.5, 0, 0], ["As", "4h", 0.2597, 0, 0.5], ["As", "4i", 0, 0.2548, 0]], "relaxed_in": "r²SCAN", "before_relaxation": {"source": "a calculated one from the Alexandria database", "space_group": "Cmmm", "cell": {"a": 8.131, "b": 11.5, "c": 4.071}, "sites": [["Y", "2a", 0, 0, 0], ["Y", "4f", 0.25, 0.25, 0.5], ["Sc", "2b", 0.5, 0, 0], ["As", "4h", 0.26, 0, 0.5], ["As", "4i", 0, 0.255, 0]]}}, "values": {"formation_energy_eV_per_atom": -1.74, "energy_above_hull_meV_per_atom": 20, "cohesive_energy_eV_per_atom": 5.22, "band_gap_eV": 0.0, "states_at_fermi_level_per_eV_per_atom": 0.08, "unenhanced_sommerfeld_coefficient_mJ_per_K2_per_mol_of_atoms": 0.19, "density_g_per_cm3": 5.36, "volume_Å3_per_atom": 23.68, "magnetic_order": "none", "dimensions_of_bonding": 3, "is_polar": false, "nearest_neighbours_Å": {"Sc–As": 2.82, "Y–As": 2.87}, "neighbours": {"Y1": "6 As at 2.93 Å [YAs₆ octahedron]", "Y2": "6 As at 2.87 Å [YAs₆ octahedron]", "Sc": "6 As at 2.82 Å [ScAs₆ octahedron]", "As1": "2 Sc at 2.82 Å and 4 Y (2 at 2.87 and 2 at 2.93 Å)", "As2": "1 Sc at 2.82 Å and 5 Y (4 at 2.87 and 1 at 2.93 Å)"}, "lowest_mixture_of_other_formulas": [{"formula": "YAs", "space_group": "Fm-3m", "share_of_atoms": 0.75, "formation_energy_eV_per_atom": -1.816, "structure_is_from": "the Materials Project"}, {"formula": "ScAs", "space_group": "Fm-3m", "share_of_atoms": 0.25, "formation_energy_eV_per_atom": -1.593, "structure_is_from": "the Materials Project"}], "energy_above_that_mixture_meV_per_atom": 20}, "notes_on_the_results": {"notes": ["Through its 6 As, Y1 shares edges with 10 Y and 2 Sc, and corners with 6 Sc. Through its 6 As, Y2 shares edges with 8 Y and 4 Sc, and corners with 6 Y (Y–As–Y 177 to 178°). Through its 6 As, Sc shares edges with 10 Y and 2 Sc, and corners with 6 Y.", "The formation energy is relative to hcp Y (ferromagnetic in r²SCAN, unlike the real metal; the moments lower that metal by about 40 meV per Y atom), hcp Sc (ferromagnetic in r²SCAN, unlike the real metal; the moments lower that metal by about 40 meV per Sc atom) and black As (not its usual form).", "No lower state came from starting with parallel spins.", "Its electrons could fill whole bands, but these overlap the next by at least 0.70 eV."]}, "run_times": {"relaxation_and_ground_state": ["The learned potential PET-MAD, first guess at the structure, which DFT may not use (8 atoms): 15 s on 4 vCPUs (AMD EPYC).", "r²SCAN single point, 5 runs (8 atoms): from 10 s (180 k-points, light settings) to 19 s (432 k-points) on 4 vCPUs (AMD EPYC), summing to 73 s.", "r²SCAN relaxation (8 atoms, 224 k-points, 4 steps): 9 s on 16 vCPUs (AMD EPYC).", "r²SCAN single point with band energies (8 atoms, 240 k-points, bands at 185 k-points): 15 s on 16 vCPUs (Intel Xeon).", "Together these used 12 vCPU-minutes."]}}